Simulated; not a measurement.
{"subject": "Diffusion of one Mn adatom on Rh(100)", "series": ["Adatoms on Rh(100), in which the adatom changes", "Mn adatoms on metals' fcc (100) faces, in which the substrate's metal changes"], "substrate": "The cell has Rh₈₀ and one adatom, in 10.71 × 10.71 Å at 90°, and is 23.1 Å high. It was cut from the fcc crystal (a = 3.788 Å in r²SCAN+rVV10), with close-packed rows along x, and its lowest 32 atoms are held. The clean slab was relaxed in each semilocal method, also from one random shake, which found nothing lower by over 0.02 eV. No other reconstruction was tried, whatever the real face does.", "method": {"r²SCAN+rVV10": "Plane-wave PAW in the DFT code, with a cutoff of 510 eV (the middle of a smooth one), 3 × 3 k-points centred on Γ, Gaussian smearing of 0.15 eV extrapolated to zero, and a dipole correction. Spin is collinear, with a free moment. Each site and saddle is converged to 0.03 eV/Å on DFT's own forces, and each saddle's DFT curvature along its path is negative or nearly zero, unless a doubt says otherwise. Forces had an SCF tolerance of 1e-6 eV an atom, which is looser than the default. Each energy had the default, and the program's search for lower electronic states.", "PBEsol": "Converged in the same way at its own lattice constant (-0.2%), with a cutoff of 420 eV. Its points began at r²SCAN+rVV10's, and it had no search of its own for other sites or paths.", "RPBE": "Converged in the same way at its own lattice constant (+1.7%), with a cutoff of 420 eV. Its points began at r²SCAN+rVV10's, and it had no search of its own for other sites or paths.", "search": "The learned potential PET-OMat-S v1.0.0, corrected to this case's 20 r²SCAN+rVV10 points, proposed the structures. From 5 unlike places it found 2 sites and traced 1 path between sites, and 2 exchanges with one surface atom, of which DFT followed the lowest if it came within about 0.6 eV of the hops. Every energy here is DFT's, but which sites a saddle joins, and the stability of each point in other directions, rest on that corrected potential. An exchange that DFT didn't follow can still end far below the adatom's lowest site.", "left_out": "The energies have no zero-point or thermal part, and no spin–orbit coupling. The cell is neutral, and the surface has no defects but those named."}, "known_errors": ["Against 87 measured barriers on flat faces, mostly of metals, r²SCAN+rVV10's median error is 26% (0.08 eV), more often too high than too low, which misses our mark of 20%. Between cases that share an adatom or a substrate and differ by over 0.1 eV, it has the right order in 169 of 186 pairs, with a mean error of 47% of the mean difference. The measurements have errors too, and those of different laboratories sometimes differ severalfold. On the 67 that all three have, the median errors are 25% in r²SCAN+rVV10, 26% in PBEsol and 19% in RPBE.", "Against 26 measured adsorption energies of metal atoms, nearly all on metals, r²SCAN+rVV10's median error is 26% (0.53 eV; always guessing the measured median gives 15%), and it binds too strongly in 21. That misses our mark of 10%.", "A harder search from other starts, begun on another potential, was made for 24 random cases of this sort. It changed none of 31 barriers by over 0.03 eV, and 2 more had a value in only one of the searches. Rearranged structures are only met by chance, and it met one over 0.1 eV below the usual search's lowest in 1 of those cases. In one its lowest site was 1.6 eV (20%) higher.", "In 15 random cases on flat metals, two more layers with a finer k-mesh and more vacuum changed barriers by a mean of 0.01 eV (2% of their mean size) and at most 0.03 eV, and adsorption energies by a mean of 0.04 eV (1% or less of their mean size) and at most 0.14 eV. In 1 case the larger cell gave no barrier. In one more the two cells' lowest sites were unlike structures, 2.8 eV apart.", "In 11 random cases on flat metals, a wider cell changed barriers by a mean of 0.01 eV (3% of their mean size) and at most 0.07 eV, and adsorption energies by a mean of 0.04 eV (1% of their mean size) and at most 0.11 eV. In one more the two cells' lowest sites were unlike structures, 1.1 eV apart."], "meanings": "An adsorption energy is from the clean slab and the free atom, and is negative where the atom binds. A barrier for hopping is the highest saddle on the lowest route that was found from the adatom's lowest site to a copy of it, less that site's energy. A structure counts as rearranged, and not as a site, if an atom of the slab has left its place, or if the adatom lies over 2 Å below where it would touch the slab from above (by covalent radii).", "doubts": ["Some of these results are doubtful; see the notes after them."], "energies_eV": {"barrier for hopping, in the easiest direction": {"r²SCAN+rVV10": 0.641, "PBEsol": 0.71, "RPBE": 0.592}, "adsorption energy": {"r²SCAN+rVV10": -4.22, "PBEsol": -4.49, "RPBE": -3.497}}, "agreement_between_methods": ["The barrier for hopping spans 0.118 eV among these 3 methods, or 18% of their mean size.", "The adsorption energy spans 0.993 eV among these 3 methods, or 24% of their mean size.", "They agree on the sign of each energy that more than one of them gives."], "rates_per_second": {"about": "At 25, 100, 250 and 400 °C, for crossing one copy of that saddle from the site that its barrier counts from, by transition-state theory with no tunnelling or recrossing. Every method takes r²SCAN+rVV10's prefactors, which treat the adatom alone, on a held slab, as a quantum harmonic oscillator. The prefactors haven't been checked against measurements, and an error of 0.1 eV in a barrier changes a rate 49-fold at 25 °C and 5.6-fold at 400 °C.", "hopping, in the easiest direction": {"prefactor": "3.4e12, 3.4e12, 3.4e12, 3.4e12 (from vibrations of 3.6, 3.6 and 5.5 THz at the site, and 3.6 and 6.0 THz across the saddle)", "r²SCAN+rVV10": "4.9e1, 7.4e3, 2.2e6, 5.3e7", "PBEsol": "3.4e0, 8.7e2, 4.9e5, 1.6e7", "RPBE": "3.3e2, 3.4e4, 6.7e6, 1.2e8", "fastest_over_slowest": "99, 39, 14, 7.6"}}, "routes_in_r²SCAN+rVV10": {"barrier for hopping, in the easiest direction": "Routes of this height span the whole plane. On the corrected potential one of them has 1 move, of 2.7 Å, and advances by (0.0, 2.7) Å."}, "sites_and_saddles_in_r²SCAN+rVV10": {"lowest site": {"place": "a fourfold hollow", "nearest_neighbours_A": "2 Rh at 2.56, 2 Rh at 2.57", "height_over_the_clean_slab's_outermost_atom_A": 1.73, "most_displaced_atom_of_the_slab": "Rh, by 0.03 Å", "adatom's_Bader_charge_e": 0.73, "adatom's_Hirshfeld_moment_muB": 4.48, "cell's_moment_muB": 4.41, "change_in_the_work_function_eV": -0.47, "atoms_around_the_adatom_A": "Mn 0.00 0.00 0.00; Rh -1.35 -1.35 -1.71; Rh 1.36 -1.35 -1.71; Rh -1.35 1.37 -1.71; Rh 1.36 1.36 -1.70; Rh 0.00 0.01 -3.52"}, "saddle of the hop": {"energy_over_the_lowest_site_eV": 0.641, "place": "a bridge", "nearest_neighbours_A": "2 Rh at 2.43", "height_over_the_clean_slab's_outermost_atom_A": 1.98, "most_displaced_atom_of_the_slab": "Rh, by 0.05 Å", "adatom's_Bader_charge_e": 0.69, "adatom's_Hirshfeld_moment_muB": 4.66, "cell's_moment_muB": 4.86, "change_in_the_work_function_eV": -0.64, "adatom's_rough_share_of_the_motion_along_the_path": 0.98, "atoms_around_the_adatom_A": "Mn 0.00 0.00 0.00; Rh 1.38 0.00 -1.99; Rh -1.38 0.00 -1.99; Rh -1.34 -2.67 -1.96; Rh 1.34 -2.67 -1.96; Rh 1.34 2.67 -1.96; Rh -1.34 2.67 -1.96; Rh 0.00 -1.35 -3.79; Rh 0.00 1.35 -3.79"}}, "clean_surface": {"work_function_eV": {"r²SCAN+rVV10": 5.21, "PBEsol": 5.24, "RPBE": 4.9}, "top_layer's_d_band_centre_from_the_Fermi_level_eV": {"r²SCAN+rVV10": {"Rh": -1.83}}}, "free_atom": {"moment_muB": {"r²SCAN+rVV10": 5.0, "PBEsol": 5.0, "RPBE": 5.0}}, "notes_on_the_results": {"doubts": ["For the clean slab, the program warned in r²SCAN+rVV10 that it couldn't rule out a lower magnetic state."]}, "run_times": ["r²SCAN+rVV10 relaxation of a bulk metal in the DFT code (1 atoms): 9 s on 8 vCPUs (AMD EPYC).", "r²SCAN+rVV10 relaxation of a clean slab (80 atoms): 1,579 s on 16 vCPUs (AMD EPYC).", "search for sites and paths on the learned potential PET-OMat-S v1.0.0 (81 atoms): 65 s on 8 vCPUs (Intel Xeon).", "r²SCAN+rVV10 single points that steer the search in the DFT code, 4 runs (81 atoms): 20 to 31 s each on one H100.", "search for sites and paths on the learned potential PET-OMat-S v1.0.0, corrected to the DFT points so far, 2 runs (81 atoms): 170 to 176 s each on 8 vCPUs (AMD EPYC).", "r²SCAN+rVV10 points that settle a minimum, and its search for lower states, in the DFT code (81 atoms): 180 s on one H100.", "r²SCAN+rVV10 points that settle a saddle, and its search for lower states, in the DFT code (81 atoms): 150 s on one H100.", "r²SCAN+rVV10 single point of a clean slab, with the search for lower states, in the DFT code (80 atoms): 3,052 s on 16 vCPUs (Intel Xeon).", "r²SCAN+rVV10 states of a free atom in the DFT code (1 atoms): 39 s on 8 vCPUs (AMD EPYC).", "r²SCAN+rVV10 single points for the adatom's vibrations in the DFT code, 2 runs (81 atoms): 43 to 46 s each on one H100.", "PBEsol relaxation of a bulk metal in the DFT code (1 atoms): 8 s on 8 vCPUs (AMD EPYC).", "PBEsol relaxation of a clean slab, 2 runs (80 atoms): 23 to 301 s each on 16 vCPUs (AMD EPYC).", "PBEsol single point of a clean slab, with the search for lower states, in the DFT code (80 atoms): 259 s on 16 vCPUs (AMD EPYC).", "PBEsol states of a free atom in the DFT code (1 atoms): 10 s on 8 vCPUs (AMD EPYC).", "PBEsol points that settle a minimum, and its search for lower states, in the DFT code (81 atoms): 41 s on one H100.", "PBEsol points that settle a saddle, and its search for lower states, in the DFT code (81 atoms): 42 s on one H100.", "RPBE relaxation of a bulk metal in the DFT code (1 atoms): 8 s on 8 vCPUs (AMD EPYC).", "RPBE relaxation of a clean slab, 2 runs (80 atoms): 21 to 274 s each on 16 vCPUs (AMD EPYC).", "RPBE single point of a clean slab, with the search for lower states, in the DFT code (80 atoms): 300 s on 16 vCPUs (AMD EPYC).", "RPBE states of a free atom in the DFT code (1 atoms): 13 s on 8 vCPUs (AMD EPYC).", "RPBE points that settle a minimum, and its search for lower states, in the DFT code (81 atoms): 143 s on one H100.", "RPBE points that settle a saddle, and its search for lower states, in the DFT code (81 atoms): 38 s on one H100."]}